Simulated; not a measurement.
{"formula": "Ca2MnInO5", "space_group": "P2_1", "property": "refractive index and optical absorption", "method": {"name": "r²SCAN+U by independent particles, moved to HSE06's gap, without excitons, local fields, phonons or spin–orbit coupling", "program": "dft", "known_error": "We have no test on magnets, and in our tests on 54 other crystals with direct gaps over 1.2 eV, it missed the refractive index measured below the gap by 3% on average."}, "notes": ["In a magnet one shift for all transitions is crude, and those within an ion's own shell, which colour many such crystals, are missing.", "Spin–orbit coupling, which is left out, may change the gap and this spectrum.", "The onsets share the error of HSE06's gap. In our tests on 44 magnetic insulators of 3d metals, HSE06 missed the measured gap, mostly an edge of absorption, by 0.7 eV on average, and was usually too wide.", "The remaining notes are on the crystal's structure and ground state.", "In our tests on oxides, the gap in r²SCAN with a U missed measured ones by 0.5 eV on average, and was about as often too wide as too narrow.", "r²SCAN+U can choose the wrong magnetic order, or give one to a crystal that really has none."], "structure": {"cell": {"a": 3.274, "b": 10.751, "c": 6.612, "beta": 103.91}, "sites": [["Ca", "2a", 0.0482, 0, 0.1735], ["Ca", "2a", 0.1577, 0.6221, 0.2963], ["Mn", "2a", 0.4354, 0.7708, 0.9412], ["In", "2a", 0.2451, 0.3524, 0.4401], ["O", "2a", 0.0695, 0.3754, 0.1117], ["O", "2a", 0.2495, 0.9903, 0.5314], ["O", "2a", 0.2901, 0.7238, 0.6418], ["O", "2a", 0.4261, 0.3167, 0.7672], ["O", "2a", 0.4506, 0.1033, 0.9795]], "relaxed_in": "r²SCAN+U (U = 1.7 eV on Mn)", "starting_structure": "a calculated one from the Alexandria database"}, "values": {"refractive_index_at_long_wavelengths": 1.98, "electronic_permittivity": 3.93, "refractive_index_at_589_nm": 2.04, "refractive_index_at_589_nm_by_polarisation": {"at 8° from a": 2.0, "along b": 2.03, "nearly perpendicular to the ab plane": 2.11}, "birefringence_at_long_wavelengths": 0.099, "birefringence_at_589_nm": 0.11, "abbe_number": 20, "onset_of_direct_absorption_at_1_per_μm_eV": 3.23, "onset_above_band_gap_eV": 0.07, "onset_of_direct_absorption_at_10_per_μm_eV": 3.41, "direct_absorption_at_589_nm_per_μm": 0, "efficiency_of_an_ideal_solar_cell_0.5_μm_thick_by_direct_absorption_percent": 2.7}, "ground_state": {"method": "r²SCAN+U", "program": "dft", "energy_above_hull_meV_per_atom": 81, "magnetic_order": "antiferromagnetic"}, "notes_on_the_results": {"notes": ["Every transition is moved up by 1.34 eV, which makes the least direct gap 3.17 eV, as in HSE06. That is also its band gap, to within 0.02 eV.", "The transition across r²SCAN+U's least direct gap is weak: its Kane energy 2|p|²/m is 0.05 eV, as a mean over polarisations. The first transition at that point whose mean Kane energy is 1 eV or more lies 2.44 eV higher.", "Some polarisation reaches 1 per μm at 3.19 eV, and at 3.46 eV all of them do, a spread of 0.27 eV. The first polarisation lies at 10° from a and the last at 6° from c, 72° apart.", "Up to 10 eV, the mean ε₂, smoothed by 0.1 eV, has peaks of 1.1 at 3.5 eV and 4.0 at 9.2 eV.", "Sunlight (AM1.5G) offers 1.2 mA/cm² above the band gap of 3.15 eV, of which a film 500 nm thick on a mirror, with no reflection at its front, absorbs 1.0. With only the radiative loss of a perfect absorber with that gap, a film's efficiency would be 2.7%.", "The remaining notes are on the crystal's structure and ground state.", "The crystal's relaxation began in space group Cmc2_1 with 18 atoms in the primitive cell, and didn't keep that symmetry."]}, "run_times": {"this_property": ["HSE06 single point with band energies (36 atoms, 20 k-points, bands at 7 k-points, spin-polarised): 2.6 min on 16 vCPUs (AMD EPYC).", "r²SCAN+U single point with independent-particle optics (36 atoms, 96 k-points, 48-point k-mesh for the optics, 317 bands, k·p interpolation between the k-points, spin-polarised): 4.0 min on 16 vCPUs (AMD EPYC).", "r²SCAN+U single point with independent-particle optics (36 atoms, 96 k-points, 1 k-point for the optics, 110 empty bands, spin-polarised): 3.2 min on 16 vCPUs (AMD EPYC).", "Together these used 2.6 vCPU-hours."]}}